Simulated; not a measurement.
{"formula": "Fe4Ir", "space_group": "I4/m", "property": "orbital make-up of the electronic states", "method": {"name": "r²SCAN, with Löwdin's projections of the states", "program": "our DFT code", "known_error": "In our tests on 61 crystals, our DFT code and VASP agreed within 0.05 eV on a centre and 1 point on a share nine times in ten, but another choice of orbitals often changes a share by 10 to 60% of itself, and typically moves a centre by 0.1 eV, or by 0.3 for an early metal's d and 0.7 for a metal's p."}, "notes": ["Our DFT code projects the states on free atoms' orbitals, made orthogonal by Löwdin's method, and our own script averages over energy, so counts and shares are approximate.", "A shell's centre is the mean energy of the middle 80% of its filled states, over all its element's atoms, and its marks are the means around their 10% and 90% points. Its count includes its share of the bonds, so a formally empty shell has one too.", "Energies are from the Fermi level, and states are counted down to −12 eV. A shell may have gaps between its marks, so its centre is a mean and needn't be a level. Weight in a distant band can pull a mark far out, and the centre too.", "Densities of states are of both spins, and are converged to about 5%, except beside narrow peaks and in dips. Those at the Fermi level are averaged over about 0.1 eV, so beside a steep edge they take in its tail.", "The rest of the states lies in shells that aren't named, such as most elements' outer s, or in no orbital, as between the atoms. Most metals' empty p shells aren't projected on, so their neighbours' counts and shares take in part of that weight.", "These states are calculated without spin–orbit coupling, which would split Ir 5d.", "The remaining notes are on the crystal's structure and ground state.", "r²SCAN puts the magnetic metals Cr, Fe and Co too low in energy beside many of their compounds, so one that has been made can seem unstable, most of all where that element is among its competing phases.", "The magnetic orders were compared without spin–orbit coupling, which is strong on Ir, and can change which is lowest.", "r²SCAN can give a metal moments that are too large, or that the real one lacks, and can choose the wrong order."], "values": {"filled_shells": {"Fe 3d": {"electrons_per_atom": 6.7, "centre_eV": -2.64, "lower_mark_eV": -4.8, "upper_mark_eV": -0.8}, "Ir 5d": {"electrons_per_atom": 8.1, "centre_eV": -3.31, "lower_mark_eV": -5.5, "upper_mark_eV": -0.8}}, "states_at_the_fermi_level_per_eV_per_atom": 0.43, "mean_states_per_eV_per_atom_in_ranges_from_the_fermi_level": {"−1.5 to 0 eV": 1.26, "−0.3 to 0 eV": 0.68, "0 to 0.3 eV": 0.35, "0 to 1.5 eV": 0.53}, "shares_at_the_fermi_level_percent": {"Fe 3d": 68, "Ir 5d": 17, "the rest": 15}, "states_at_the_fermi_level_per_eV_per_atom_of_its_element": {"Fe 3d": 0.37, "Ir 5d": 0.37}}, "structure": {"cell": {"a": 6.541, "c": 2.91}, "sites": [["Fe", "8h", 0.1946, 0.3977, 0], ["Ir", "2a", 0, 0, 0]], "relaxed_in": "r²SCAN", "starting_structure": "a calculated one from the Alexandria database"}, "ground_state": {"method": "r²SCAN", "program": "our DFT code", "energy_above_hull_meV_per_atom": 5, "magnetic_order": "ferromagnetic"}, "notes_on_the_results": {"notes": ["Within 1.5 eV of the Fermi level the density of states, per eV and atom and averaged over about 0.1 eV, is highest (1.82) at −1.30 eV. It stays above half of that from −2.73 to −0.28 eV. Within 1.5 eV of the Fermi level it is lowest (0.33) at +0.25 eV."]}, "run_times": {"this_property": ["Our DFT code, r²SCAN single point with density of states (5 atoms, 13×13×13 k-mesh, 25×25×25 k-mesh for the density of states, spin-polarised): 61 s on 16 vCPUs (AMD EPYC)."]}}